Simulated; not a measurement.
{"formula": "PtRuO4", "space_group": "Cmmm", "property": "orbital make-up of the electronic states", "method": {"name": "r²SCAN, with Löwdin's projections of the states", "program": "our DFT code", "known_error": "In our tests on 61 crystals, our DFT code and VASP agreed within 0.05 eV on a centre and 1 point on a share nine times in ten, but another choice of orbitals often changes a share by 10 to 60% of itself, and typically moves a centre by 0.1 eV, or by 0.3 for an early metal's d and 0.7 for a metal's p."}, "notes": ["Our DFT code projects the states on free atoms' orbitals, made orthogonal by Löwdin's method, and our own script averages over energy, so counts and shares are approximate.", "A shell's centre is the mean energy of the middle 80% of its filled states, over all its element's atoms, and its marks are the means around their 10% and 90% points. Its count includes its share of the bonds, so a formally empty shell has one too.", "What a shell has below the lowest energy that is counted, as in the 2s bands of N, O and F, is left out, so its count can be short.", "Energies are from the Fermi level, and states are counted down to −12 eV. A shell may have gaps between its marks, so its centre is a mean and needn't be a level. Weight in a distant band can pull a mark far out, and the centre too.", "Densities of states are of both spins, and are converged to about 5%, except beside narrow peaks and in dips. Those at the Fermi level are averaged over about 0.1 eV, so beside a steep edge they take in its tail.", "The rest of the states lies in shells that aren't named, such as most elements' outer s, or in no orbital, as between the atoms. Most metals' empty p shells aren't projected on, so their neighbours' counts and shares take in part of that weight.", "These states are calculated without spin–orbit coupling, which would split Pt 5d.", "The remaining notes are on the crystal's structure and ground state.", "The ground state's two gaps alone don't show whether spin–orbit coupling has inverted the bands.", "Without a U, r²SCAN can turn an insulating oxide or halide with moments into a metal.", "The magnetic orders were compared without spin–orbit coupling, which is strong on Ru, and can change which is lowest.", "r²SCAN can give a metal moments that are too large, or that the real one lacks, and can choose the wrong order."], "values": {"filled_shells": {"Pt 5d": {"electrons_per_atom": 7.6, "centre_eV": -4.78, "lower_mark_eV": -8.2, "upper_mark_eV": -1.6}, "Ru 4d": {"electrons_per_atom": 5.9, "centre_eV": -3.53, "lower_mark_eV": -7.8, "upper_mark_eV": -0.6}, "O 2p": {"electrons_per_atom": 4.8, "centre_eV": -5.03, "lower_mark_eV": -8.1, "upper_mark_eV": -1.6}}, "states_at_the_fermi_level_per_eV_per_atom": 0.056, "mean_states_per_eV_per_atom_in_ranges_from_the_fermi_level": {"−1.5 to 0 eV": 0.5, "−0.3 to 0 eV": 0.19, "0 to 0.3 eV": 0.13, "0 to 1.5 eV": 0.34}, "shares_at_the_fermi_level_percent": {"Ru 4d": 43, "O 2p": 40, "Pt 5d": 13, "the rest": 3}, "states_at_the_fermi_level_per_eV_per_atom_of_its_element": {"Pt 5d": 0.045, "Ru 4d": 0.15, "O 2p": 0.034}}, "structure": {"cell": {"a": 6.423, "b": 6.388, "c": 3.136}, "sites": [["Pt", "2a", 0, 0, 0], ["Ru", "2c", 0.5, 0, 0.5], ["O", "4h", 0.1944, 0, 0.5], ["O", "4i", 0, 0.3114, 0]], "relaxed_in": "r²SCAN", "starting_structure": "a calculated one from the Open Quantum Materials Database"}, "ground_state": {"method": "r²SCAN", "program": "our DFT code", "energy_above_hull_meV_per_atom": 7, "magnetic_order": "antiferromagnetic"}, "notes_on_the_results": {"notes": ["Within 1.5 eV of the Fermi level the density of states, per eV and atom and averaged over about 0.1 eV, is highest (0.75) at +1.05 eV. It stays above half of that from +0.88 to +1.23 eV. Within 1.5 eV of the Fermi level it is lowest (0.056) at the Fermi level.", "The remaining notes are on the crystal's structure and ground state.", "The crystal lies 7 meV per atom above another structure of this formula, one from Alexandria in space group I4_1md."]}, "run_times": {"this_property": ["Our DFT code, r²SCAN single point with density of states (12 atoms, 8×8×8 k-mesh, 15×15×15 k-mesh for the density of states, spin-polarised): 52 s on 16 vCPUs (AMD EPYC)."]}}